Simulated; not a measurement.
{"property": "capture of carriers at a defect's level", "host": "β-Si₃N₄", "formula": "Si3N4", "space_group": "P6_3/m", "defect": "O on a site of N next to O on a site of N", "symbol": "O_N–O_N", "level": "(-1/-2)", "lies_on": "site 1 of N's 2 kinds (3 Si at a mean 1.73 Å in the crystal) and site 2 of N's 2 kinds (3 Si at a mean 1.74 Å in the crystal)", "method": "Every value is calculated by DFT, and not measured, in our plane-wave PAW DFT code. Each is under its method's name: the screened hybrid HSE06; DD-r²SCAN, which is r²SCAN with a share of 1/ε∞ = 0.248 of unscreened exact exchange; the middle-range hybrid HISS; or plain r²SCAN, whose gap is too narrow. The cell has 168 sites, on r²SCAN's lattice, with one mean-value k-point and smooth cutoffs centred on 510 eV (HSE06 and HISS) and 540 eV (DD-r²SCAN and r²SCAN). Each charge's start came from a search of many sites, shapes and spins in r²SCAN and HSE06, on an earlier build. HSE06 relaxed those starts. To find two states that a downhill path joins, one charge's structure is then given the other charge and relaxed. Each method relaxed both states at those spins, and followed each along the line through the minima, with closed shells kept unpolarised. Lower electronic states were searched for at both minima's structures, and not at the other points. The points take a looser SCF tolerance than the default, which moved a test's energy by under 0.2 meV. Where the carrier leaves its orbital on the defect, the difference of the two curves is extended as a straight line. Levels have Kumagai and Oba's correction (Phys. Rev. B 89, 195205), and count from that method's own band edges. The ions beyond the cell are added, as a second vibration that a point charge displaces, to the relaxation energies, Huang–Rhys factors, light, barriers and cross-sections. Cross-sections follow Alkauskas, Yan and Van de Walle (Phys. Rev. B 90, 075202), on each method's anharmonic curves. All take HSE06's electron–phonon coupling with the bands within 26 meV of the edge, uncorrected for the cell's charge, and a point charge's Sommerfeld factor at HSE06's harmonic mean mass. That analysis is by our own code. There is no spin–orbit coupling, dispersion term, vibrational entropy or narrowing of the gap by vibrations.", "lab_check": {"result": "This kind missed most of the marks that were set before it was compared with measurements. Only its levels passed. The figures are HSE06's, mostly for Si, Ge and GaN, and no gate oxide or silicon nitride was checked.", "levels": "Passed in HSE06 and DD-r²SCAN, and missed in the other two. 55 of 57 were found, and missed by 0.13 eV on average (10% of the gap), and by up to 0.67. DD-r²SCAN's missed by 0.13, HISS's by 0.18 and r²SCAN's by 0.28. Differences within a host missed by 0.14 eV, which is 90% of their mean size, though those over 0.2 eV had the right sign in 93% of pairs. The only three in oxides (Ga₂O₃ and ZnO) were all about 0.4 eV too shallow (34 to 71% of their depth). HSE06's gaps of GaN and AlN are 8% too narrow, and the other hybrids' 5 to 16% too wide. Oxides' gaps may be further off.", "relaxation_energies": "Missed. 20 were too large by 0.17 eV on average (53% of the measured mean), as an offset and not a factor, and the other hybrids' were larger still. In GaN about 0.07 eV of that comes from how the measured ones are defined. Changes within a host were good to 28%, and those over 0.1 eV had the right sign in 96% of pairs. Ten phonon energies were 37% too low, largely as they leave out the ions beyond the cell.", "light": "Missed. All 16 energies were too low, by 0.45 eV on average (17%; DD-r²SCAN's missed by 12% and HISS's by 11%) and by up to 1.3 in ZnO, though changes over 0.2 eV within a host all had the right sign. Ten widths in GaN were within 11% on average, but their order was unreliable.", "cross_sections": "Missed badly. 30 of 44 got a value. The 16 that release under three times their relaxation energy were off by a median factor of 10, and by up to 10⁵. The other 14 were off by a median factor of about 6,000, and by up to 10¹⁰ or more, nearly all too low, as were all 7 at attractive centres.", "barriers": "Missed. The cross-sections' own had a value for only 11, which missed by 0.02 eV on average, or as much as their size. Of the 16 classical barriers on the curves, 8 were under 0.1 eV, and the rest were 0.12 to 2.3 eV. So a high barrier or a small cross-section here doesn't show that the real capture is slow."}, "known_error": "A random sample, of 69 levels of 25 defects, was repeated in HSE06 in a cell about twice as large, at one k-point. In gaps over 2 eV the levels moved by 0.3% of the gap on average, the relaxation energies by 1.5% of their mean and the barriers by 5% of theirs. In narrower gaps those were 1.3%, 7% and 27%, the last mostly in a few cases. Cross-sections typically moved under twofold, but at worst by over 10⁵ (in Ge). By the later, fuller set of those repeats, about one in nine distances between the minima, and one in seven Huang–Rhys factors, moved by 10% or more. Searching 26 crossings in all coordinates changed their barriers by about 20% of their mean, and lowered 5 by over 0.1 eV. In a small cell, VASP's HSE06 repeated 172 sums of the two relaxation energies to 0.3% of their mean in the wider gaps, and to 0.5% in the narrower. In one more it ended in another electronic state, and was 55% higher. A barrier that rests on an extended curve is rough. Searching 61 defects again, with three times the random moves, found a lower state at 7 of their 183 stable charges (4%).", "definitions": "Q is the mass-weighted distance along the straight line from the higher charge's minimum (x = 0) to the lower's (x = 1). A charge's relaxation energy is its energy at the other's structure above its own minimum. Its phonon energy is from the cell's curvature along Q about that minimum, and its Huang–Rhys factor counts the phonons in its relaxation. A barrier on the curves is the least classical energy at which the two states meet, with the carrier at its band's edge. Tunnelling or a crossing off the line can make a real activation energy far lower, and a repulsive centre's field adds to it. Marcus's is (released − λ)²/4λ, for the mean relaxation energy λ, where the two are within twofold. A capture is inverted if it releases more than the final charge's relaxation energy. Light's energies are vertical ones, between the level and that band's edge. They're given where they lie in the gap and both charges keep the carrier on the defect, and don't show that it glows. A width is at half height, for a Gaussian. It takes one vibration along the line for all those in the cell, and so is narrower than they would give wherever soft and stiff ones both take part. A cross-section is for direct capture by many phonons alone, into one final structure, and is the coefficient over √(3kT/m), with the density-of-states mass. It leaves out capture through excited or hydrogen-like states, other vibrations, Auger capture and light, so a real one can be far larger. The carrier is taken to be in its band, though many oxides trap holes by themselves. A host's atom between the sites, with an empty site beside it, has sometimes just swung aside by about 1 Å, with its bonds whole. A small v is a vacancy.", "notes_with_values_in_HSE06_unless_they_name_another_method": ["Some of these results are doubtful; see the notes after them."], "band_gap_eV": {"HSE06": 5.77, "DD-r²SCAN": 6.95, "HISS": 6.62, "r²SCAN": 4.99}, "level_above_valence_band_eV": {"HSE06": 4.59, "DD-r²SCAN": 5.34, "HISS": 5.31, "r²SCAN": 4.0}, "distance_between_the_minima_u½Å": {"HSE06": 3.76, "DD-r²SCAN": 3.92, "HISS": 3.89, "r²SCAN": 3.86}, "longest_move_of_an_atom_Å": {"HSE06": 0.39, "DD-r²SCAN": 0.4, "HISS": 0.4, "r²SCAN": 0.4}, "part_of_each_relaxation_energy_from_ions_beyond_the_cell_eV": 0.21, "states": [{"charge": -1, "net_spin_μB": 1, "structure_in_HSE06": "One Si lies between the sites, with 2 N at 1.84 to 1.88 Å. One O lies on a 3-fold site of N, with 2 Si at 1.63 Å. One O lies 0.37 Å from a 3-fold site of N, with 2 Si at 1.63 to 1.65 Å. A 4-fold site of Si is empty, 1.82 Å from the Si, 1.94 Å from the O and 2.06 Å from the O.", "relaxation_energy_eV": {"HSE06": 0.98, "DD-r²SCAN": 1.04, "HISS": 1.08, "r²SCAN": 0.93}, "phonon_energy_meV": {"HSE06": 27, "DD-r²SCAN": 29, "HISS": 30, "r²SCAN": 27}, "Huang_Rhys_factor": {"HSE06": 30.0, "DD-r²SCAN": 30.0, "HISS": 31.0, "r²SCAN": 28.0}}, {"charge": -2, "net_spin_μB": 0, "structure_in_HSE06": "One Si lies between the sites, with 2 N at 1.90 to 1.92 Å and 1 Si at 2.43 Å. One O lies on a 3-fold site of N, with 2 Si at 1.63 Å. One O lies 0.71 Å from a 3-fold site of N, with 2 Si at 1.58 to 1.70 Å. A 4-fold site of Si is empty, 1.81 Å from the Si, 1.95 Å from the O and 2.23 Å from the O.", "relaxation_energy_eV": {"HSE06": 1.59, "DD-r²SCAN": 1.64, "HISS": 1.67, "r²SCAN": 1.53}, "phonon_energy_meV": {"HSE06": 45, "DD-r²SCAN": 46, "HISS": 46, "r²SCAN": 44}, "Huang_Rhys_factor": {"HSE06": 33.0, "DD-r²SCAN": 33.0, "HISS": 33.0, "r²SCAN": 32.0}}], "electron_capture": {"reaction": "O_N–O_N(-1) + e⁻ → O_N–O_N(-2)", "centre": "repulsive", "energy_released_eV": {"HSE06": 1.18, "DD-r²SCAN": 1.62, "HISS": 1.31, "r²SCAN": 0.98}, "barrier_on_the_curves_eV": {"HSE06": 0.05, "DD-r²SCAN": 0.0, "HISS": 0.05, "r²SCAN": 0.08}, "Marcus's_barrier_eV": {"HSE06": 0.0, "DD-r²SCAN": 0.01, "HISS": 0.0, "r²SCAN": 0.01}, "absorbed_light_that_frees_the_carrier_eV": {"HSE06": 2.15, "DD-r²SCAN": 2.65, "HISS": 2.39, "r²SCAN": 1.91}, "doubts_on_the_cross_section": "With the coupling at O_N–O_N(-1) instead, HSE06 gives 4e-18 cm².", "direct_multiphonon_cross_section_at_300_K_cm²": {"HSE06": 2.7e-21, "DD-r²SCAN": 1.9e-20, "HISS": 4.2e-21, "r²SCAN": 7.1e-22}, "its_range_among_the_hybrids_in_decades": 0.8, "in_HSE06": {"coupling_eV_per_u½Å": 0.0005, "coupling_taken_at": "O_N–O_N(-2)", "Sommerfeld_factor_at_300_K": 0.0019, "coefficient_at_300_K_cm³_per_s": 3.7e-14, "cross_section_cm²": {"150 K": 2.7e-22, "450 K": 7.5e-21}, "its_activation_energy_near_300_K_eV": 0.07}}, "hole_capture": {"reaction": "O_N–O_N(-2) + h⁺ → O_N–O_N(-1)", "centre": "attractive", "energy_released_eV": {"HSE06": 4.59, "DD-r²SCAN": 5.34, "HISS": 5.31, "r²SCAN": 4.0}, "barrier_on_the_curves_eV": {"HSE06": "over 2.5", "DD-r²SCAN": "over 2.5", "HISS": "over 2.5", "r²SCAN": "over 2.5"}, "Marcus's_barrier_eV": {"HSE06": 2.12, "DD-r²SCAN": "over 2.5", "HISS": "over 2.5", "r²SCAN": 1.56}, "emitted_light_eV": {"HSE06": 3.61, "DD-r²SCAN": 4.3, "HISS": 4.23, "r²SCAN": 3.08}, "its_width_at_0_K_eV": {"HSE06": 0.48, "DD-r²SCAN": 0.47, "HISS": 0.48, "r²SCAN": 0.47}, "doubts_on_the_cross_section": "In HSE06 the capture releases over three times its relaxation energy, where one vibration gives far too little, and other routes usually take over. An attractive centre often captures much faster through its hydrogen-like states.", "direct_multiphonon_cross_section_at_300_K_cm²": {"HSE06": "under 1e-24", "DD-r²SCAN": "under 1e-24", "HISS": "under 1e-24", "r²SCAN": "under 1e-24"}, "in_HSE06": {"coupling_eV_per_u½Å": 0.02, "coupling_taken_at": "O_N–O_N(-1)", "Sommerfeld_factor_at_300_K": 41.0}}, "agreement_between_methods": {"the_level_lies": {"in the gap's upper half": "HSE06, DD-r²SCAN, HISS and r²SCAN"}, "the_lower_barrier_on_the_curves_is": {"the electron's": "HSE06, DD-r²SCAN, HISS and r²SCAN"}, "the_electron's_capture_is": {"not inverted": "HSE06, DD-r²SCAN, HISS and r²SCAN"}, "the_hole's_capture_is": {"inverted": "HSE06, DD-r²SCAN, HISS and r²SCAN"}, "range_of_λ_among_the_hybrids_as_percent_of_its_mean": 7}, "atoms_in_HSE06": {"orbital_that_takes_the_carrier": "By Löwdin's projections at x = 0.5 and one k-point, which can make like atoms differ, it has 57% on Si1 (mostly p), 10% on Si5 (mostly p) and 5% on O2 (mostly p), and 3% on the half of the atoms that is furthest from the defect.", "bonds_and_near_distances_that_change_most_Å_from_-1_to_-2": ["Si1–Si5 3.057 → 2.429", "N5–Si5 1.751 → 1.908", "Si5–N3 1.728 → 1.873", "Si5–N4 1.737 → 1.831", "Si1–N2 1.838 → 1.903", "Si5–O2 1.653 → 1.697"], "columns": "atom | place at x = 0, in Å from the defect's middle | move to x = 1, in Å | moments at x = 0 and 1, in μB | Bader charges likewise", "nearest_atoms": ["Si1 | 1.67 -0.54 -0.67 | -0.09 -0.21 0.14 | 0.48 0.00 | 1.02 0.87", "O1 | -1.53 1.33 -0.34 | 0.00 0.01 0.02 | 0.00 0.00 | -1.68 -1.68", "O2 | -0.15 -0.95 1.37 | -0.32 0.09 0.20 | 0.05 0.00 | -1.70 -1.70", "Si2 | 0.00 0.14 2.57 | -0.07 0.08 0.09 | 0.01 0.00 | 3.23 3.22", "Si3 | -1.17 2.92 -0.35 | 0.00 0.00 0.01 | 0.00 0.00 | 3.23 3.23", "Si4 | -2.96 0.54 -0.35 | 0.01 0.00 0.00 | 0.00 0.00 | 3.22 3.22", "Si5 | 0.21 -2.54 1.12 | 0.13 0.32 -0.16 | 0.03 0.00 | 3.21 2.51", "N1 | 0.21 -0.87 -1.81 | -0.01 -0.07 -0.03 | 0.05 0.00 | -2.38 -2.37", "N2 | 1.47 1.27 -0.39 | -0.01 -0.13 0.04 | 0.05 0.00 | -2.45 -2.39", "N3 | -1.38 -3.21 1.09 | 0.09 0.08 -0.07 | 0.00 0.00 | -2.39 -2.35", "N4 | 1.07 -2.99 2.56 | 0.02 0.13 -0.06 | 0.00 0.00 | -2.39 -2.38", "N5 | 0.97 -3.11 -0.35 | 0.01 -0.18 -0.13 | 0.02 0.00 | -2.40 -2.37"]}, "curves_in_HSE06": {"columns": "x | Q in u½Å | the cell's energy in eV above its own minimum, of O_N–O_N(-1) | of O_N–O_N(-2). Brackets mark a point that the curve leaves out, as one charge's electrons are changing their state there or before it, and a dash one that wasn't obtained.", "points": ["-1.09 | -4.09 | 2.601 | 4.416", "-0.83 | -3.11 | 1.409 | 3.212", "-0.57 | -2.15 | 0.613 | 2.375", "-0.42 | -1.59 | 0.313 | 2.029", "0.00 | 0.00 | 0.000 | 1.388", "0.25 | 0.94 | 0.057 | 1.024", "0.50 | 1.88 | 0.180 | 0.584", "0.75 | 2.82 | 0.387 | 0.180", "1.00 | 3.76 | 0.772 | 0.000", "1.23 | 4.63 | 1.414 | 0.208", "1.39 | 5.21 | 2.075 | 0.624", "1.56 | 5.87 | 3.128 | 1.426", "1.73 | 6.52 | 4.570 | 2.633"]}, "host_crystal": {"primitive_cell_Å": ["0.0000 0.0000 -2.9061", "3.8027 -6.5865 0.0000", "-7.6055 0.0000 0.0000"], "supercell_matrix": [[0, 2, 1], [0, 1, -1], [-4, -1, 0]], "nearest_image_Å": 13.2, "means_over_directions_in_r²SCAN": {"optical_permittivity": 4.02, "static_permittivity": 7.75, "mean_longitudinal_optical_phonon_meV": 130}, "masses_of_one_band_and_valley_in_HSE06": {"electron": {"density_of_states": 0.71, "harmonic_mean": 0.47}, "hole": {"density_of_states": 1.0, "harmonic_mean": 0.96}}}, "notes_on_the_results": {"notes_with_values_in_HSE06_unless_they_name_another_method": ["O_N–O_N(-1) is never the lowest charge (a negative U), by at least 0.28 eV: 0 and -2 are equal at 4.26 eV from the valence band's edge, though their lowest states and its own aren't all on one kind of site.", "This O_N–O_N(-2) lies 0.61 eV above the lowest that was found at that charge, and so is metastable. The level between the two charges' lowest states is at 3.98 eV from the valence band's edge."]}, "run_times": ["HSE06 relaxation and search for lower electronic states in our DFT code, 4 runs (168 atoms): 20 to 32 s each on one H100.", "HSE06 in our DFT code: both charges' relaxations, the points of both curves, and the searches for lower electronic states (168 atoms): 146 s on one H100.", "HSE06 relaxation of the perfect supercell, and band edges in the primitive cell, in our DFT code (168 atoms): 12 s on one H200.", "HSE06 electron–phonon couplings with the band edges in our DFT code (168 atoms): 105 s on one H100.", "DD-r²SCAN in our DFT code: both charges' relaxations, the points of both curves, and the searches for lower electronic states (168 atoms): 188 s on one H100.", "DD-r²SCAN relaxation of the perfect supercell, and band edges in the primitive cell, in our DFT code (168 atoms): 16 s on one H200.", "HISS in our DFT code: both charges' relaxations, the points of both curves, and the searches for lower electronic states (168 atoms): 174 s on one H100.", "HISS relaxation of the perfect supercell, and band edges in the primitive cell, in our DFT code (168 atoms): 27 s on one H200.", "r²SCAN in our DFT code: both charges' relaxations, the points of both curves, and the searches for lower electronic states (168 atoms): 628 s on 32 vCPUs (Intel Xeon 6975P-C).", "r²SCAN relaxation of the perfect supercell, and band edges in the primitive cell, in our DFT code (168 atoms): 9 s on 32 vCPUs (AMD EPYC)."]}